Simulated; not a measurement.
{"formula": "Ba4LaSe5", "space_group": "I4/mmm", "property": "Bader charges", "method": {"name": "r²SCAN+rVV10, with Bader's analysis of the density", "program": "our DFT code", "known_error": "In our tests on over 100 crystals, our DFT code's and VASP's mean charges of an element differed by 0.01 e in the median, and by about 0.3 e at most, in perchlorates, where our DFT code's match a calculation with all the electrons."}, "notes": ["Sites are numbered by element in the order of the structure's list, and are given only where an element's atoms differ by 0.05 e or more.", "A Bader charge is not an oxidation state: in a salt it's usually smaller, and in an alloy it also counts how the atoms share the space.", "Our own script averages the atoms' charges, and gives any maximum of the density on a bond between two like atoms of a non-metal or metalloid to those atoms.", "Electrons between the atoms, as in an electride, count as an atom's unless the density has a maximum there."], "structure": {"cell": {"a": 4.585, "c": 32.455}, "sites": [["Ba", "4e", 0, 0, 0.1989], ["Ba", "4e", 0, 0, 0.4014], ["La", "2a", 0, 0, 0], ["Se", "2b", 0, 0, 0.5], ["Se", "4e", 0, 0, 0.0942], ["Se", "4e", 0, 0, 0.3005]], "relaxed_in": "r²SCAN+rVV10", "starting_structure": "a calculated one from the Alexandria database"}, "values": {"mean_charges_e": {"Ba": 1.39, "La": 1.69, "Se": -1.45}, "charges_of_unlike_sites_e": {"Se1": -1.49, "Se2": -1.44, "Se3": -1.44}, "mean_basin_volumes_Å3": {"Ba": 27.9, "La": 25.9, "Se": 40.8}}, "ground_state": {"method": "r²SCAN+rVV10", "program": "our DFT code", "energy_above_hull_meV_per_atom": 41, "magnetic_order": "none"}, "run_times": {"this_property": ["Our DFT code, r²SCAN+rVV10 single point with Bader charges (10 atoms, 256 k-points): 30 s on 4 vCPUs (AMD EPYC)."]}}